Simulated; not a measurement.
{"formula": "Cu5Sc5O13", "space_group": "P1", "property": "vacancy", "of": {"defect": "Sc vacancy", "charge": 0}, "method": {"name": "r²SCAN supercell, relaxed in a fixed cell", "program": "dft", "known_error": "In 25 pure metals the vacancy's energy was 0.3 eV from the measured one on average and up to 1.1 eV off, and five vacancies other than O's in compounds with a gap were 0.2 to 1.1 eV too low; no alloy or metallic compound was checked, and of magnetic compounds only two oxides, whose O vacancies were 0.3 and 0.9 eV too high."}, "notes": ["Only the neutral defect was calculated, though in a crystal with a gap a charged one may cost less.", "An element's sites are numbered in the order in which the structure lists them.", "The remaining notes are on the crystal's structure and ground state.", "r²SCAN can choose the wrong magnetic order, or give one to a crystal that really has none."], "caution": "Some of these results are doubtful; see the notes after them.", "values": {"formation_energy_with_its_atom_put_in_its_element_eV": null, "element_as": null, "change_of_net_moment_muB": null}, "structure": {"cell": {"a": 5.748, "b": 5.948, "c": 8.702, "alpha": 71.32, "beta": 70.71, "gamma": 81.2}, "sites": [["Cu", "1a", 0, 0, 0], ["Cu", "1a", 0.16, 1.0007, 0.6283], ["Cu", "1a", 0.3537, 0.0085, 0.2411], ["Cu", "1a", 0.5577, 1, 0.8449], ["Cu", "1a", 0.7501, 0.0157, 0.4428], ["Sc", "1a", 0.0619, 0.5141, 0.3305], ["Sc", "1a", 0.2613, 0.4582, 0.9442], ["Sc", "1a", 0.4607, 0.5545, 0.524], ["Sc", "1a", 0.6643, 0.5118, 0.1282], ["Sc", "1a", 0.8616, 0.4602, 0.7379], ["O", "1a", 0.1625, 0.67, 0.7115], ["O", "1a", 0.1643, 0.3328, 0.5536], ["O", "1a", 0.2903, 0.0557, 0.0381], ["O", "1a", 0.3415, 0.3321, 0.1846], ["O", "1a", 0.3866, 0.6872, 0.2847], ["O", "1a", 0.4232, 0.9568, 0.446], ["O", "1a", 0.5272, 0.3358, 0.7482], ["O", "1a", 0.5726, 0.6648, 0.8963], ["O", "1a", 0.7424, 0.3426, 0.3713], ["O", "1a", 0.813, 0.6899, 0.4996], ["O", "1a", 0.8956, 0.0486, 0.8035], ["O", "1a", 0.9147, 0.3235, 0.979], ["O", "1a", 0.9911, 0.6703, 0.0928]], "relaxed_in": "r²SCAN", "starting_structure": "a calculated one from the Materials Project"}, "ground_state": {"method": "r²SCAN", "program": "dft", "energy_above_hull_meV_per_atom": 59, "magnetic_order": "ferrimagnetic"}, "notes_on_the_results": {"notes": ["Those differ slightly, which adds to the error of any difference between the runs, and can by itself fail a check.", "Its energy isn't settled. It changes the moments of atoms over 5.0 Å away by up to 0.7 μB, so the supercell has left the crystal's magnetic state. In a supercell of 115 atoms that repeats every 11.6 Å, the calculation gave 10.78 eV for the vacancy on Sc4, against hcp Sc (space group P6_3/mmc, ferromagnetic in r²SCAN, unlike the real metal; the moments lower that metal by about 40 meV per Sc atom). That is after 0.18 eV was taken off, by an estimate, for electrons or holes that crowd the bands. The cell's net moment changed by 1.65 μB. A lone vacancy's energy in this crystal may be very different, so nothing here counts as a value. A learned potential (PET-OMat) gave DFT its first guess. 24 further starting structures for DFT, on three of the sites, had a new bond between two of the vacancy's anions, or one anion moved into the empty site. Those gave no clearly lower form.", "The remaining notes are on the crystal's structure and ground state.", "Without a U, the gap in r²SCAN of a compound with moments on an open d shell can be several times too narrow."]}, "run_times": {"this_property": ["The learned potential PET-OMat, relaxations of a supercell with a vacancy (114 atoms, 5 defect positions): 3.1 min on 16 vCPUs (Intel Xeon).", "r²SCAN relaxation in a fixed cell, 35 runs (8 k-points, spin-polarised): from 2.1 min (114 atoms, 5 steps) to 17 min (114 atoms, 17 steps) on 16 vCPUs, summing to 3.6 h.", "r²SCAN single point, 74 runs (spin-polarised): from 18 s (23 atoms, 40 k-points) to 16 min (114 atoms, 36 k-points) on 16 vCPUs, summing to 3.4 h.", "r²SCAN single point (114 atoms, 8 k-points, spin-polarised): 8.3 min on 16 vCPUs (Intel Xeon).", "Together these used 115 vCPU-hours.", "Its runs, timed or not, include those on the perfect crystal, but not any shared ones behind its element's energy."]}}